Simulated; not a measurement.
{"series": "cyclo[CCCH2CH2CCHCH2CH]*, on the clean faces of conductors", "what_changes": "the face", "about": "These values are gathered from the members' own records, and the series may have further members that aren't given here. A pair of members is compared in the methods that have both. The methods disagree on it if two put it in opposite orders, each by more than any stated margin, and it's otherwise too close to tell if one is within that margin. Signs are counted likewise. A percentage is null where the mean size is within the margin. Agreement between methods doesn't show that they're right.", "quantities": [{"quantity": "the energy of 8 CH4(g) → cyclo[CCCH2CH2CCHCH2CH]* + 12 H2(g), in eV", "methods_and_checks": ["Plane-wave PAW DFT. rev-vdW-DF2 made the structures and vibrations, from starts that learned potentials proposed, and r²SCAN+rVV10, optB88-vdW and RPBE are single points on those structures. optB88-vdW is close kin to rev-vdW-DF2, so their agreement shows little, and RPBE has no dispersion, so it binds large fragments too weakly. A star marks what is adsorbed. Each fragment is alone in its cell on a clean face, where a film that grows is crowded and rough. Energies are electronic, with no zero-point energy unless they say so. Against 9 binding energies of H, O and small molecules on Ru, Rh and Ir, derived from measurements, the mean absolute error was 0.33 eV (29% of the mean size) in rev-vdW-DF2, 0.49 (43%) in r²SCAN+rVV10, 0.33 (29%) in optB88-vdW and 0.29 (25%) in RPBE. In rev-vdW-DF2, all of them were too strong. RPBE's error is mostly that of NH₃ and two alkanes, which it binds too weakly or not at all. In rev-vdW-DF2, 7 differences between them of over 0.2 eV (0.61 on average) were 25% off, and 100% had the right sign. So rev-vdW-DF2 missed our pass mark (0.2 eV and 25%, with differences under 50% off and 85% right in sign). Trends between faces are barely tested. No measured case had a halogen, a precursor or a large ligand, or was on Mo or a compound."], "members": [{"member": "Ir(100)", "rev-vdW-DF2": 6.25, "r²SCAN+rVV10": 6.97, "optB88-vdW": 6.45, "RPBE": 9.31}, {"member": "Ir(111)", "rev-vdW-DF2": 6.54, "r²SCAN+rVV10": 7.27, "optB88-vdW": 6.76, "RPBE": 9.64}, {"member": "Rh(211)", "rev-vdW-DF2": 7.16, "r²SCAN+rVV10": 7.9, "optB88-vdW": 7.31, "RPBE": 10.29}, {"member": "Ru(0001)", "rev-vdW-DF2": 6.83, "r²SCAN+rVV10": 7.7, "optB88-vdW": 7.07, "RPBE": 9.96}], "agreement": {"margin": 0.05, "all methods but RPBE": {"on_each_member's_sign": {"agree": 4, "disagree": 0}, "on_each_pair's_order": {"agree": 6, "disagree": 0}}, "all methods": {"on_each_member's_sign": {"agree": 4, "disagree": 0}, "on_each_pair's_order": {"agree": 6, "disagree": 0}}, "r²SCAN+rVV10 against rev-vdW-DF2": {"on_each_member's_sign": {"agree": 4, "disagree": 0}, "on_each_pair's_order": {"agree": 6, "disagree": 0}, "mean_difference": 0.765, "mean_absolute_difference_as_percent_of_the_mean_size": 11.4, "mean_absolute_difference_in_changes_between_members_as_percent_of_their_mean_size": 15.2}, "optB88-vdW against rev-vdW-DF2": {"on_each_member's_sign": {"agree": 4, "disagree": 0}, "on_each_pair's_order": {"agree": 6, "disagree": 0}, "mean_difference": 0.202, "mean_absolute_difference_as_percent_of_the_mean_size": 3.0, "mean_absolute_difference_in_changes_between_members_as_percent_of_their_mean_size": 9.6}, "RPBE against rev-vdW-DF2": {"on_each_member's_sign": {"agree": 4, "disagree": 0}, "on_each_pair's_order": {"agree": 6, "disagree": 0}, "mean_difference": 3.11, "mean_absolute_difference_as_percent_of_the_mean_size": 46.4, "mean_absolute_difference_in_changes_between_members_as_percent_of_their_mean_size": 7.9}}}]}